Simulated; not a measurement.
{"formula": "Ca3LaPt2", "space_group": "Pmc2_1", "property": "relaxed structure and formation energy", "method": {"name": "r²SCAN", "program": "our DFT code", "known_error": "On alloys and other crystals with few anions or none in our tests, it missed measured formation enthalpies by 0.05 eV per atom and volumes by 1.5% on average. Its competing phases and elements may have used any of our builds. Put on one zero, their energies agreed within 0.13 meV per atom in nine of ten, but about one magnetic run in fifty ended in another state."}, "notes": ["A learned potential took the relaxation's first steps, and DFT finished it. No distortion of lower symmetry was looked for, except any that an order of spins or orbitals brings, so the crystal may be unstable against one.", "The values with spin–orbit coupling rest on a further run, with no atom moved. All the others leave it out. In our tests on six compounds, our DFT code and VASP differed by 0.01 eV per atom on average in the coupling's effect on the formation energy.", "The hull is built from a list of measured and predicted phases of these elements, in the same method. Most of those were relaxed by a learned potential and then loosely by DFT, which in a few left the potential's cell as it was.", "In our tests the cohesive energies of 22 transition metals missed by 0.4 eV per atom on average, and a compound carries its elements' errors in proportion.", "The states at the Fermi level are averaged over about 0.1 eV.", "A label such as Ca1 counts that element's sites, in the structure's order.", "The formation energy is relative to fcc Ca, double hcp La and fcc Pt.", "Our list of phases has no other structure of this formula, so none was compared."], "values": {"formation_energy_eV_per_atom": -0.818, "energy_above_hull_meV_per_atom": 47, "cohesive_energy_eV_per_atom": 4.41, "band_gap_eV": 0.0, "states_at_fermi_level_per_eV_per_atom": 0.7, "unenhanced_sommerfeld_coefficient_mJ_per_K2_per_mol_of_atoms": 1.66, "density_g_per_cm3": 6.68, "volume_Å3_per_atom": 26.9, "magnetic_order": "none", "formation_energy_with_spin_orbit_eV_per_atom": -0.796, "band_gap_with_spin_orbit_eV": 0.0, "states_at_fermi_level_with_spin_orbit_per_eV_per_atom": 0.68, "dimensions_of_bonding": 3, "is_polar": true, "nearest_neighbours_Å": {"Ca–Pt": 2.91, "La–Pt": 3.01}, "neighbours": {"Ca1": "5 Pt (2 at 3.05, 1 at 3.17 and 2 at 3.65 Å), 6 Ca at 3.51 to 3.82 Å and 2 La at 3.83 Å", "Ca2": "4 Pt (2 at 2.91, 1 at 3.02 and 1 at 3.08 Å), 4 Ca (2 at 3.40, 1 at 3.58 and 1 at 3.82 Å) and 4 La (2 at 3.59 and 2 at 3.62 Å)", "Ca3": "4 Pt (1 at 3.04, 2 at 3.05 and 1 at 3.10 Å), 6 Ca (2 at 3.40, 2 at 3.51 and 2 at 3.53 Å) and 1 La at 3.63 Å", "La": "5 Pt (1 at 3.01, 2 at 3.07 and 2 at 3.52 Å) and 5 Ca (2 at 3.59, 2 at 3.62 and 1 at 3.63 Å)", "Pt1": "5 Ca at 3.02 to 3.17 Å and 4 La (2 at 3.07 and 2 at 3.52 Å)", "Pt2": "8 Ca (6 at 2.91 to 3.10 and 2 at 3.65 Å) and 1 La at 3.01 Å"}, "lowest_mixture_of_other_formulas": [{"formula": "Ca4LaPt2", "space_group": "C2/c", "share_of_atoms": 0.467, "formation_energy_eV_per_atom": -0.759, "structure_is_from": "our own calculations"}, {"formula": "Ca7Pt3", "space_group": "Pnma", "share_of_atoms": 0.333, "formation_energy_eV_per_atom": -0.769, "structure_is_by_analogy": true}, {"formula": "LaPt", "space_group": "Cmcm", "share_of_atoms": 0.2, "formation_energy_eV_per_atom": -1.273, "structure_is_from": "the Materials Project"}], "energy_above_that_mixture_meV_per_atom": 47}, "structure": {"cell": {"a": 4.558, "b": 9.327, "c": 7.594}, "sites": [["Ca", "2a", 0, 0.0857, 0], ["Ca", "2a", 0, 0.3123, 0.3812], ["Ca", "2b", 0.5, 0.1709, 0.6644], ["La", "2b", 0.5, 0.4148, 0.0376], ["Pt", "2a", 0, 0.3698, 0.7721], ["Pt", "2b", 0.5, 0.1466, 0.2571]], "relaxed_in": "r²SCAN", "before_relaxation": {"source": "a calculated one from the Alexandria database", "space_group": "Pmc2_1", "cell": {"a": 4.578, "b": 9.337, "c": 7.633}, "sites": [["Ca", "2a", 0, 0.0854, 0], ["Ca", "2a", 0, 0.3116, 0.3825], ["Ca", "2b", 0.5, 0.1727, 0.6663], ["La", "2b", 0.5, 0.4152, 0.0421], ["Pt", "2a", 0, 0.3721, 0.7753], ["Pt", "2b", 0.5, 0.1446, 0.259]]}}, "notes_on_the_results": {"notes": ["No lower state came from starting with parallel spins."]}, "run_times": {"relaxation_and_ground_state": ["The learned potential PET-MAD, first guess at the structure, which DFT may not use (12 atoms): 14 s on 4 vCPUs (AMD EPYC).", "Our DFT code, r²SCAN single point, 4 runs (12 atoms): from 21 s (108 k-points, light settings) to 90 s (108 k-points, spin-polarised, light settings) on 4 vCPUs, summing to 3.6 min.", "Our DFT code, r²SCAN single point (12 atoms, 280 k-points): 49 s on 16 vCPUs (Intel Xeon).", "Our DFT code, r²SCAN relaxation (12 atoms, 120 k-points, 4 steps): 17 s on 16 vCPUs (Intel Xeon).", "Our DFT code, r²SCAN single point with band energies (12 atoms, 144 k-points, bands at 137 k-points): 30 s on 16 vCPUs (AMD EPYC).", "Our DFT code, r²SCAN single point with density of states (12 atoms, 72 k-points, 576-point k-mesh for the density of states): 19 s on 16 vCPUs (AMD EPYC).", "Our DFT code, r²SCAN+SOC single point with density of states (12 atoms, 72 k-points, 576-point k-mesh for the density of states): 67 s on 16 vCPUs (AMD EPYC).", "Together these used 64 vCPU-minutes."]}}